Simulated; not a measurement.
{"material": "amorphous SiO₂/largely crystalline HfO₂ with an oxide layer of 50% Ta and 50% Y", "family": "dipole layers between amorphous silica and largely crystalline hafnia", "design": {"dopant": "Y", "codopant": "Ta", "share": 50}, "added_cations_1e14_per_cm2": {"Ta": 3.63, "Y": 3.63}, "method": "Learned potentials made this structure. NEP89 quenched the two films, and PET-MAD relaxed them, and then, with every mass set to 25 u, melted the middle of the stack at 5000 K, held it at 3200 K for 4.5 ps, cooled it to 1400 K in 9 ps and then to 100 K, and relaxed it. r²SCAN at 500 eV (PAW, Γ point, dipole correction) then relaxed it for up to 12 steps, towards 0.12 eV/Å. Atoms tagged 0 stayed where the potentials put them, and those tagged 2 moved as one body. The undoped stacks' and crystalline oxides' values were calculated beforehand in the DFT code, with the same PAW files. A threshold shift is the vacuum step of a blank, which is the same stack with a layer of HfO₂, less this stack's.", "check_against_measurements": "This method missed its check: for six elements, differences between mean shifts were 0.32 V off, where 0.25 was allowed and predicting no change gives 0.44. That supports a large change's direction, and not its size. The other quantities are unchecked. Measured with Y alone, in other stacks: −0.14 V for 0.1 nm of its oxide, and −0.22 V for 0.7 nm (Zheng et al., IEEE Transactions on Electron Devices, 2022).", "limits": "There is no silicon channel, gate metal or fixed charge, and the layer was put at the interface by hand. The potentials have no explicit long-range electrostatics. PET-MAD's energies favour large dipoles more than r²SCAN's do, so it probably exaggerates differences between layers. The slab's free faces can set its gap. The melt's height is fixed by an assumed volume for each oxide, which the added thickness mostly repeats.", "note": "This is one small glass. Its step scatters from glass to glass by 0.6 to 1.2 V, depending on the layer, so only the mean of many is a prediction. A state's shares are as the DFT code divides it among the atoms, and another division would give other shares.", "zero_of_the_shifts": "The blank only adds HfO₂ to HfO₂, which should shift nothing, yet its vacuum step lies 0.26 ± 0.05 V from that of the stack with no layer, for an unknown cause. So the zero of these shifts is unsure by about that much, and those from the blank were mostly more negative than the measured ones. This layer's mean shift is negative from the blank and positive from the stack with no layer, so the calculation doesn't show which way it moves a threshold.", "threshold_shift_of_all_cells_V": {"mean": -0.255, "standard_error": 0.076, "cells": 125, "mean_from_the_stack_with_no_layer": 0.014}, "r2SCAN": {"vacuum_step_hafnia_less_silica_eV": -2.765, "slab_gap_eV": 2.896, "highest_filled_state_shares": {"O": 0.95, "Si": 0.03, "Hf": 0.0, "Ta": 0.0, "Y": 0.02}, "lowest_empty_state_shares": {"O": 0.36, "Si": 0.0, "Hf": 0.17, "Ta": 0.47, "Y": 0.0}, "threshold_shift_V": 1.139, "largest_force_left_eV_per_angstrom": 0.084, "dopants": {"Ta": {"effective_coordination_number": 4.43, "oxygen_bond_angstrom": 1.912, "share_of_its_oxygens_on_Si": 0.24, "share_of_its_oxygens_on_Hf": 0.53}, "Y": {"effective_coordination_number": 4.61, "oxygen_bond_angstrom": 2.221, "share_of_its_oxygens_on_Si": 0.61, "share_of_its_oxygens_on_Hf": 0.17}}, "Si_O_Si_bridges": 42, "oxygens_on_one_Si": 12, "O_O_bonds": 0}, "structure_from_the_learned_potentials": {"cell_angstrom": [10.5, 10.5, 30.0], "elements": "O O O Si O Si Si Si O O O O O O Si O Si Si O O O O O O Si O Si O O Si Si Si O Si O O O Si Si O O O O O O O O Si O O O Si O Si O O O O O O Si O Si O Si O Si O Si O Si O O O O O O O Hf O O O O O O Hf Hf Hf O Hf O Hf O O Hf O O O O O O O O O O Hf O O Hf O O O O Hf O Hf Hf O O O O Hf O Hf O O Hf O O O Hf Hf O O Hf Hf Hf Hf O Hf Hf O O Hf O O Ta O O O O O Ta O Y Y O Ta Ta O O O Y O O O O Y", "tags": "101000111111111001111000110001010101111100111011101011100000001001110000112112112122122211111222121211211222112211112222212112211111212222212221111111111111111111111111", "positions_angstrom": [[2.393, 9.534, 12.758], [4.009, 0.845, 6.04], [10.235, 7.162, 14.859], [4.506, 9.771, 6.155], [3.148, 3.468, 6.508], [2.521, 4.906, 7.104], [3.005, 4.867, 10.032], [9.045, 2.973, 9.603], [5.246, 10.179, 12.457], [8.101, 8.695, 15.666], [7.156, 1.618, 12.497], [0.936, 0.942, 13.781], [1.596, 5.374, 10.683], [8.464, 7.137, 12.825], [6.673, 0.175, 13.037], [4.399, 2.02, 8.4], [7.486, 9.611, 6.347], [4.046, 2.055, 9.989], [3.534, 1.275, 13.964], [3.524, 0.6, 10.543], [3.951, 8.415, 10.842], [7.993, 0.663, 6.205], [10.472, 0.589, 6.59], [8.596, 8.468, 5.932], [4.552, 9.923, 11.024], [6.061, 7.151, 11.775], [9.773, 7.464, 6.488], [3.448, 8.718, 5.444], [9.188, 4.302, 8.618], [2.333, 0.218, 13.925], [3.411, 1.947, 7.103], [9.375, 6.218, 13.86], [0.634, 7.739, 5.599], [9.546, 8.122, 15.973], [2.069, 1.305, 7.761], [2.378, 7.208, 16.627], [10.376, 8.874, 12.635], [8.886, 8.566, 12.072], [1.393, 5.475, 12.32], [7.666, 3.261, 10.428], [2.666, 6.396, 6.396], [0.243, 10.16, 8.985], [9.041, 8.528, 10.438], [2.988, 3.256, 10.246], [1.978, 4.163, 12.995], [9.349, 5.873, 6.415], [5.829, 9.952, 9.998], [1.366, 8.451, 12.097], [1.123, 8.271, 10.473], [8.902, 1.745, 8.484], [5.319, 2.401, 10.871], [9.834, 4.478, 7.129], [4.196, 5.72, 10.733], [6.644, 2.901, 11.614], [10.152, 2.695, 10.722], [1.863, 9.152, 7.284], [10.144, 7.732, 8.065], [6.03, 9.548, 5.574], [9.42, 3.087, 6.324], [0.948, 4.583, 7.278], [9.185, 1.55, 6.883], [3.348, 5.159, 8.461], [4.992, 7.136, 10.606], [7.209, 9.273, 7.909], [2.166, 7.961, 6.17], [7.84, 9.638, 12.634], [10.374, 8.634, 9.457], [6.338, 4.068, 12.67], [1.078, 0.036, 7.646], [4.611, 9.432, 7.753], [5.838, 8.989, 8.707], [5.655, 7.423, 9.096], [0.561, 0.778, 20.743], [6.023, 4.398, 20.861], [1.698, 4.345, 24.504], [3.188, 4.308, 20.44], [3.111, 0.768, 20.511], [4.137, 0.836, 24.554], [9.623, 1.115, 19.188], [0.914, 9.116, 18.721], [1.733, 2.599, 22.547], [3.338, 2.529, 18.716], [1.697, 0.845, 24.5], [6.95, 7.84, 24.504], [8.35, 7.873, 20.795], [5.575, 4.339, 23.03], [0.327, 4.342, 23.028], [8.243, 6.088, 24.128], [0.647, 4.294, 20.882], [10.198, 4.396, 19.072], [4.154, 4.5, 16.83], [4.706, 8.066, 19.023], [0.658, 2.573, 18.817], [4.14, 4.338, 24.554], [5.574, 0.838, 23.031], [9.388, 0.841, 24.556], [6.819, 3.155, 15.82], [1.735, 9.59, 22.546], [9.09, 4.484, 17.212], [9.391, 4.34, 24.554], [3.28, 9.612, 18.495], [0.631, 7.844, 20.927], [9.706, 2.593, 22.738], [8.89, 9.629, 19.041], [4.213, 6.247, 14.438], [8.241, 9.588, 24.13], [9.711, 9.593, 22.74], [4.458, 2.588, 22.741], [7.309, 9.6, 20.44], [8.854, 5.831, 19.558], [6.985, 6.091, 22.545], [9.709, 6.091, 22.735], [3.177, 7.947, 20.492], [4.594, 4.155, 18.826], [5.776, 0.831, 20.876], [2.22, 6.111, 20.448], [8.24, 2.59, 24.131], [4.46, 9.587, 22.738], [6.986, 9.585, 22.547], [6.95, 4.342, 24.501], [1.699, 7.839, 24.498], [7.022, 2.525, 20.504], [1.736, 6.087, 22.542], [9.82, 7.782, 19.349], [8.276, 0.872, 20.685], [4.46, 6.088, 22.738], [0.324, 0.844, 23.031], [5.801, 7.847, 20.819], [5.861, 2.49, 18.898], [4.041, 6.17, 18.906], [1.961, 9.584, 20.409], [2.025, 2.536, 20.356], [9.391, 7.838, 24.55], [4.931, 0.817, 16.961], [0.327, 7.839, 23.026], [5.578, 7.837, 23.031], [2.991, 6.087, 24.126], [2.99, 2.59, 24.129], [4.14, 7.837, 24.554], [7.054, 6.22, 20.362], [2.991, 9.587, 24.128], [6.983, 2.588, 22.548], [6.947, 0.839, 24.501], [4.576, 0.893, 18.964], [2.544, 9.916, 15.446], [9.49, 2.81, 14.563], [7.592, 5.952, 17.239], [9.264, 7.183, 17.343], [6.192, 6.192, 16.056], [5.982, 9.763, 18.856], [8.272, 5.507, 14.807], [4.765, 8.105, 16.912], [4.158, 6.315, 16.208], [8.889, 1.472, 17.288], [6.368, 9.649, 16.503], [4.971, 2.077, 15.235], [0.21, 9.17, 16.36], [2.007, 8.983, 16.948], [8.594, 2.941, 16.108], [6.38, 0.349, 14.644], [8.754, 3.028, 19.637], [10.283, 5.32, 12.846], [0.339, 2.709, 12.78], [0.907, 6.088, 18.952], [6.621, 4.911, 18.463], [6.839, 7.316, 18.494], [1.799, 7.0, 12.702], [6.334, 5.983, 13.494]]}, "structure_after_r2SCAN": {"cell_angstrom": [10.5, 10.5, 30.0], "elements": "O O O Si O Si Si Si O O O O O O Si O Si Si O O O O O O Si O Si O O Si Si Si O Si O O O Si Si O O O O O O O O Si O O O Si O Si O O O O O O Si O Si O Si O Si O Si O Si O O O O O O O Hf O O O O O O Hf Hf Hf O Hf O Hf O O Hf O O O O O O O O O O Hf O O Hf O O O O Hf O Hf Hf O O O O Hf O Hf O O Hf O O O Hf Hf O O Hf Hf Hf Hf O Hf Hf O O Hf O O Ta O O O O O Ta O Y Y O Ta Ta O O O Y O O O O Y", "tags": "101000111111111001111000110001010101111100111011101011100000001001110000112112112122122211111222121211211222112211112222212112211111212222212221111111111111111111111111", "positions_angstrom": [[2.49, 9.604, 12.569], [4.009, 0.845, 6.04], [10.453, 7.089, 14.63], [4.506, 9.771, 6.155], [3.148, 3.468, 6.508], [2.521, 4.906, 7.104], [3.089, 4.822, 10.019], [9.082, 2.982, 9.577], [5.328, 10.074, 12.447], [8.326, 8.635, 15.385], [7.369, 1.364, 12.018], [1.098, 1.02, 13.639], [1.706, 5.38, 10.66], [8.627, 6.98, 12.667], [6.825, 0.085, 12.807], [4.399, 2.02, 8.4], [7.486, 9.611, 6.347], [4.074, 2.018, 9.978], [3.707, 1.398, 13.602], [3.576, 0.57, 10.558], [4.011, 8.332, 10.874], [7.993, 0.663, 6.205], [10.472, 0.589, 6.59], [8.596, 8.468, 5.932], [4.569, 9.859, 11.034], [6.19, 7.056, 11.7], [9.773, 7.464, 6.488], [3.448, 8.718, 5.444], [9.188, 4.302, 8.618], [2.516, 0.337, 13.683], [3.411, 1.947, 7.103], [9.578, 6.125, 13.69], [0.634, 7.739, 5.599], [9.814, 8.159, 15.663], [2.069, 1.305, 7.761], [2.615, 7.301, 16.262], [10.465, 8.84, 12.554], [8.994, 8.453, 11.984], [1.621, 5.52, 12.291], [7.759, 3.396, 10.468], [2.666, 6.396, 6.396], [0.243, 10.16, 8.985], [9.097, 8.458, 10.371], [3.009, 3.212, 10.272], [2.273, 4.262, 12.991], [9.349, 5.873, 6.415], [5.84, 9.932, 10.006], [1.464, 8.472, 11.988], [1.2, 8.252, 10.386], [8.902, 1.745, 8.484], [5.386, 2.419, 10.766], [9.834, 4.478, 7.129], [4.315, 5.627, 10.72], [6.736, 2.77, 11.524], [10.256, 2.689, 10.61], [1.863, 9.152, 7.284], [10.144, 7.732, 8.065], [6.03, 9.548, 5.574], [9.42, 3.087, 6.324], [0.948, 4.583, 7.278], [9.185, 1.55, 6.883], [3.348, 5.159, 8.461], [5.06, 7.073, 10.588], [7.209, 9.273, 7.909], [2.166, 7.961, 6.17], [7.893, 9.422, 12.589], [10.421, 8.622, 9.412], [6.352, 3.669, 12.83], [1.078, 0.036, 7.646], [4.611, 9.432, 7.753], [5.838, 8.989, 8.707], [5.655, 7.423, 9.096], [0.892, 0.912, 20.344], [6.355, 4.516, 20.446], [2.057, 4.474, 24.071], [3.535, 4.426, 20.022], [3.438, 0.9, 20.094], [4.496, 0.965, 24.12], [9.956, 1.22, 18.769], [1.173, 9.318, 18.327], [2.092, 2.728, 22.114], [3.643, 2.655, 18.293], [2.056, 0.974, 24.067], [7.308, 7.969, 24.071], [8.651, 8.005, 20.386], [5.933, 4.468, 22.597], [0.685, 4.471, 22.595], [8.602, 6.218, 23.695], [1.008, 4.423, 20.459], [10.518, 4.519, 18.644], [4.403, 4.597, 16.44], [5.006, 8.176, 18.619], [0.984, 2.692, 18.395], [4.498, 4.467, 24.121], [5.933, 0.967, 22.598], [9.746, 0.97, 24.123], [7.02, 3.271, 15.655], [2.094, 9.719, 22.113], [9.393, 4.57, 16.869], [9.749, 4.469, 24.121], [3.568, 9.713, 18.118], [0.962, 7.986, 20.51], [10.065, 2.722, 22.305], [9.175, 9.734, 18.612], [4.41, 6.282, 14.084], [8.6, 9.717, 23.696], [10.07, 9.722, 22.307], [4.817, 2.717, 22.308], [7.615, 9.727, 19.998], [9.198, 5.922, 19.263], [7.343, 6.22, 22.112], [10.068, 6.22, 22.302], [3.491, 8.057, 20.081], [4.908, 4.259, 18.401], [6.122, 0.951, 20.456], [2.55, 6.217, 20.019], [8.599, 2.719, 23.698], [4.818, 9.716, 22.305], [7.344, 9.714, 22.114], [7.308, 4.471, 24.068], [2.058, 7.968, 24.065], [7.36, 2.648, 20.071], [2.094, 6.216, 22.109], [10.116, 7.9, 18.982], [8.6, 0.986, 20.245], [4.818, 6.217, 22.305], [0.682, 0.973, 22.598], [6.12, 7.977, 20.402], [6.179, 2.61, 18.486], [4.359, 6.281, 18.473], [2.296, 9.72, 19.988], [2.349, 2.663, 19.924], [9.75, 7.967, 24.118], [5.186, 0.96, 16.543], [0.685, 7.968, 22.593], [5.936, 7.966, 22.598], [3.349, 6.216, 23.693], [3.348, 2.719, 23.696], [4.498, 7.966, 24.122], [7.37, 6.332, 19.933], [3.35, 9.716, 23.695], [7.342, 2.718, 22.115], [7.305, 0.968, 24.068], [4.884, 1.028, 18.511], [2.833, 10.068, 15.169], [9.571, 2.841, 14.135], [7.869, 6.051, 16.804], [9.571, 7.235, 17.036], [6.404, 6.285, 15.672], [6.27, 9.877, 18.428], [8.496, 5.401, 14.665], [5.011, 8.223, 16.514], [4.379, 6.418, 15.85], [9.175, 1.598, 16.912], [6.616, 9.765, 16.127], [5.232, 2.271, 14.756], [0.477, 9.224, 15.948], [2.267, 9.081, 16.602], [8.811, 3.059, 15.743], [6.675, 0.533, 14.365], [9.112, 3.143, 19.265], [10.505, 5.237, 12.72], [0.625, 2.77, 12.551], [1.234, 6.217, 18.542], [6.942, 5.019, 18.056], [7.135, 7.419, 18.083], [1.944, 7.062, 12.644], [6.499, 5.787, 13.302]]}, "run_times": ["melt and quench of 2 cells with the learned potential PET-MAD, 64 runs (168 atoms): 2,266 to 6,217 s each on 4 vCPUs (AMD EPYC, Intel Xeon).", "r²SCAN relaxation, 128 runs (168 atoms): 132 to 744 s each on 16 vCPUs (AMD EPYC, Intel Xeon).", "HSE06 single point, 4 runs (168 atoms): 416 to 631 s each on 16 vCPUs (AMD EPYC)."]}